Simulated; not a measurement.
{"material": "amorphous SiO₂/largely crystalline HfO₂ with an oxide layer of Te, at 10.9×10¹⁴ cations/cm²", "family": "thinner and thicker dipole layers between amorphous silica and largely crystalline hafnia", "design": {"dopant": "Te", "codopant": null, "share": 50, "cations": 12}, "added_cations_1e14_per_cm2": {"Te": 10.88}, "method": "Learned potentials made this structure. NEP89 quenched the two films, and PET-MAD relaxed them, and then, with every mass set to 25 u, melted the middle of the stack at 5000 K, held it at 3200 K for 4.5 ps, cooled it to 1400 K in 9 ps and then to 100 K, and relaxed it. r²SCAN at 500 eV (PAW, Γ point, dipole correction) then relaxed it for up to 12 steps, towards 0.12 eV/Å. Atoms tagged 0 stayed where the potentials put them, and those tagged 2 moved as one body. The undoped stacks' and crystalline oxides' values were calculated beforehand in the DFT code, with the same PAW files. A threshold shift is the vacuum step of a blank, which is the same stack with a layer of HfO₂, less this stack's. The blank's layer has as many cations as this one. What HSE06 adds to the blank is taken from a blank with eight. No cell was tested for whether bonds still join the silica to the hafnia.", "check_against_measurements": "At this dose the method failed its check. With La, Al and Y, mean shifts from the blank were 0.37 V off, where predicting no shift gives 0.29, though the three came out in the measured order. From the stack with no layer, which wasn't the check's zero, they were 0.20 V off. The measured values were interpolated or scaled from other doses, and the other elements and quantities are unchecked at this one. No measured shift was compared for Te.", "limits": "There is no silicon channel, gate metal or fixed charge, and the layer was put at the interface by hand. The potentials have no explicit long-range electrostatics. PET-MAD's energies favour large dipoles more than r²SCAN's do, so it probably exaggerates differences between layers. The slab's free faces can set its gap. The melt's height is fixed by an assumed volume for each oxide, which the added thickness mostly repeats.", "note": "This is one small glass. Its step scatters from glass to glass by 0.6 to 1.2 V, depending on the layer, so only the mean of many is a prediction. A state's shares are as the DFT code divides it among the atoms, and another division would give other shares.", "zero_of_the_shifts": "The blank only adds HfO₂ to HfO₂, which should shift nothing, yet its vacuum step lies 0.41 ± 0.05 V from that of the stack with no layer, for an unknown cause. So the zero of these shifts is unsure by about that much, and those from the blank were mostly more negative than the measured ones.", "threshold_shift_of_all_cells_V": {"mean": -0.941, "standard_error": 0.08, "cells": 128, "mean_from_the_stack_with_no_layer": -0.531}, "r2SCAN": {"vacuum_step_hafnia_less_silica_eV": -0.412, "slab_gap_eV": 2.995, "highest_filled_state_shares": {"O": 0.95, "Si": 0.0, "Hf": 0.04, "Te": 0.01}, "lowest_empty_state_shares": {"O": 0.44, "Si": 0.01, "Hf": 0.02, "Te": 0.54}, "threshold_shift_V": -1.866, "largest_force_left_eV_per_angstrom": 0.108, "dopants": {"Te": {"effective_coordination_number": 3.44, "oxygen_bond_angstrom": 1.944, "share_of_its_oxygens_on_Si": 0.38, "share_of_its_oxygens_on_Hf": 0.35}}, "Si_O_Si_bridges": 42, "oxygens_on_one_Si": 13, "O_O_bonds": 0}, "structure_from_the_learned_potentials": {"cell_angstrom": [10.5, 10.5, 32.0], "elements": "O O O Si O O Si O O Si Si Si O O Si Si O Si O Si O Si Si Si O O Si O Si O O O Si Si O O Si O O Si O O Si O O O O O O O O O O Si O Si Si O O Si O O O O O O O O Si O O O O Hf Hf O O O O O O O O Hf Hf O O Hf O O O Hf O O O O Hf Hf O O O O Hf O Hf O O O Hf O Hf Hf O O O O O Hf Hf Hf O O O Hf Hf O O Hf O Hf O O O Hf O Hf O O O O Hf O Hf O O O Te O O Te Te O O Te O O Te O O O O O O Te Te O O Te O O O Te O Te O O O Te O Te", "tags": "011011110011110001000010000011011101011110111101000011001110011110001010212112212221211212111111112222111222212212111221122122111222221121122211111111111111111111111111111111111111", "positions_angstrom": [[9.99, 1.163, 5.435], [6.649, 1.103, 11.104], [2.885, 0.321, 11.684], [6.334, 0.602, 7.225], [10.196, 8.284, 9.4], [3.862, 2.841, 14.96], [7.458, 1.629, 15.386], [0.507, 9.496, 11.468], [8.33, 4.993, 7.928], [7.31, 4.896, 9.192], [10.442, 1.726, 9.339], [4.175, 8.582, 9.825], [7.352, 6.127, 10.263], [0.157, 2.898, 10.472], [10.016, 8.405, 7.816], [2.273, 7.023, 7.045], [2.165, 5.665, 6.147], [8.213, 6.204, 11.691], [5.89, 4.426, 8.511], [10.462, 2.546, 6.224], [2.137, 4.033, 8.216], [7.879, 7.685, 6.002], [3.346, 6.272, 11.675], [8.198, 4.75, 6.311], [9.816, 9.944, 7.315], [5.176, 10.099, 6.673], [4.969, 8.501, 6.895], [7.59, 0.715, 6.206], [5.107, 2.815, 13.907], [7.095, 6.222, 12.853], [8.616, 7.689, 7.439], [4.391, 5.65, 12.72], [9.764, 4.243, 10.454], [9.667, 8.723, 10.855], [2.608, 6.528, 8.57], [9.292, 4.977, 11.834], [9.007, 10.452, 5.99], [8.848, 1.93, 14.6], [2.703, 5.137, 10.712], [7.644, 0.359, 10.032], [1.138, 0.684, 9.6], [3.49, 7.952, 6.45], [4.511, 7.492, 16.045], [8.285, 9.553, 10.759], [8.26, 3.783, 9.944], [5.962, 4.193, 14.027], [8.546, 9.016, 5.238], [4.493, 6.185, 17.123], [6.987, 0.029, 8.59], [0.841, 7.789, 7.094], [8.214, 6.169, 5.468], [1.482, 3.083, 5.863], [4.214, 7.344, 10.852], [5.731, 5.757, 13.607], [6.249, 7.796, 6.157], [5.566, 3.624, 7.112], [1.893, 5.225, 9.304], [5.058, 5.182, 19.779], [8.977, 1.186, 9.682], [2.477, 4.132, 6.632], [10.492, 2.224, 7.807], [7.732, 4.183, 20.984], [5.062, 9.803, 10.412], [2.628, 9.087, 9.711], [3.328, 8.373, 17.148], [5.664, 2.043, 7.425], [4.088, 3.887, 6.484], [4.992, 8.235, 8.484], [1.831, 10.165, 10.648], [6.736, 4.058, 6.064], [0.281, 5.28, 9.642], [9.41, 3.754, 5.881], [3.61, 0.394, 24.748], [9.086, 0.502, 22.662], [2.198, 5.651, 25.233], [7.385, 2.826, 16.512], [6.962, 9.633, 19.237], [8.819, 2.152, 26.713], [8.82, 9.148, 26.714], [10.246, 5.629, 22.643], [1.083, 0.401, 24.948], [6.334, 3.902, 24.948], [0.761, 9.152, 26.76], [6.404, 5.752, 21.315], [10.114, 0.4, 26.34], [0.953, 0.874, 14.264], [2.454, 7.391, 21.198], [2.199, 9.151, 25.233], [1.694, 2.487, 16.389], [8.82, 5.652, 26.715], [7.636, 0.434, 21.268], [8.98, 3.856, 22.651], [7.849, 2.206, 23.177], [9.039, 5.397, 16.027], [7.682, 5.66, 23.105], [8.5, 1.923, 19.213], [3.838, 7.446, 22.667], [8.947, 3.818, 19.369], [8.862, 7.395, 24.756], [3.569, 9.149, 26.706], [8.862, 0.396, 24.757], [0.76, 2.152, 26.761], [1.217, 9.205, 21.448], [2.469, 9.107, 23.095], [1.329, 5.596, 21.294], [6.335, 0.403, 24.948], [3.609, 3.898, 24.75], [1.081, 3.901, 24.945], [4.862, 7.401, 26.335], [10.43, 7.393, 20.816], [7.45, 9.152, 25.241], [2.197, 2.152, 25.232], [10.228, 9.053, 22.826], [6.008, 2.151, 26.761], [2.42, 5.664, 23.067], [7.719, 9.106, 23.075], [5.159, 0.102, 20.809], [4.862, 0.4, 26.333], [10.114, 3.9, 26.339], [1.209, 2.049, 21.284], [2.492, 0.366, 21.163], [1.084, 7.4, 24.947], [6.335, 7.402, 24.95], [3.765, 3.791, 22.695], [4.862, 3.901, 26.334], [6.009, 5.65, 26.762], [7.726, 7.347, 21.089], [6.458, 9.078, 21.429], [10.156, 3.537, 17.7], [7.449, 2.152, 25.24], [3.567, 2.149, 26.703], [3.569, 5.652, 26.705], [0.762, 5.65, 26.76], [10.114, 7.4, 26.339], [5.22, 7.48, 21.104], [9.086, 7.352, 22.628], [3.611, 7.397, 24.748], [1.588, 10.429, 16.904], [10.387, 3.846, 20.79], [8.859, 3.899, 24.757], [7.449, 5.652, 25.242], [6.009, 9.153, 26.761], [3.978, 0.49, 22.547], [10.29, 2.236, 22.753], [7.453, 4.837, 18.342], [3.358, 7.507, 14.816], [5.001, 0.388, 12.016], [5.615, 6.637, 14.94], [4.929, 2.263, 22.444], [10.02, 7.906, 18.91], [9.832, 0.743, 13.385], [9.214, 7.475, 11.771], [2.433, 2.094, 23.09], [7.239, 8.946, 15.14], [5.004, 9.198, 22.904], [1.306, 1.796, 19.119], [0.302, 1.691, 17.559], [5.581, 8.73, 16.226], [2.09, 7.0, 12.447], [2.423, 3.839, 21.186], [1.135, 8.935, 19.226], [2.224, 5.657, 19.116], [6.366, 9.397, 13.611], [0.341, 5.572, 16.887], [6.709, 0.943, 19.647], [3.978, 0.821, 17.059], [10.468, 0.356, 21.13], [7.271, 4.763, 16.514], [4.652, 2.354, 12.422], [0.846, 6.126, 14.812], [9.975, 5.872, 18.733], [2.813, 1.221, 15.461], [7.466, 0.175, 16.089], [3.003, 9.964, 18.114], [9.23, 9.633, 14.066], [6.172, 1.691, 14.414], [4.951, 5.493, 22.662], [1.593, 7.685, 14.167], [0.23, 7.523, 17.046], [3.912, 6.501, 19.012]]}, "structure_after_r2SCAN": {"cell_angstrom": [10.5, 10.5, 32.0], "elements": "O O O Si O O Si O O Si Si Si O O Si Si O Si O Si O Si Si Si O O Si O Si O O O Si Si O O Si O O Si O O Si O O O O O O O O O O Si O Si Si O O Si O O O O O O O O Si O O O O Hf Hf O O O O O O O O Hf Hf O O Hf O O O Hf O O O O Hf Hf O O O O Hf O Hf O O O Hf O Hf Hf O O O O O Hf Hf Hf O O O Hf Hf O O Hf O Hf O O O Hf O Hf O O O O Hf O Hf O O O Te O O Te Te O O Te O O Te O O O O O O Te Te O O Te O O O Te O Te O O O Te O Te", "tags": "011011110011110001000010000011011101011110111101000011001110011110001010212112212221211212111111112222111222212212111221122122111222221121122211111111111111111111111111111111111111", "positions_angstrom": [[9.99, 1.163, 5.435], [6.678, 1.029, 11.135], [2.928, 0.256, 11.7], [6.334, 0.602, 7.225], [10.214, 8.251, 9.391], [3.839, 2.712, 14.9], [7.497, 1.561, 15.421], [0.528, 9.47, 11.454], [8.33, 4.993, 7.928], [7.31, 4.896, 9.192], [10.458, 1.718, 9.342], [4.169, 8.584, 9.821], [7.381, 6.129, 10.254], [0.169, 2.899, 10.459], [10.016, 8.405, 7.816], [2.273, 7.023, 7.045], [2.165, 5.665, 6.147], [8.242, 6.185, 11.684], [5.89, 4.426, 8.511], [10.462, 2.546, 6.224], [2.137, 4.033, 8.216], [7.879, 7.685, 6.002], [3.378, 6.266, 11.686], [8.198, 4.75, 6.311], [9.816, 9.944, 7.315], [5.176, 10.099, 6.673], [4.969, 8.501, 6.895], [7.59, 0.715, 6.206], [5.134, 2.705, 13.915], [7.143, 6.12, 12.848], [8.616, 7.689, 7.439], [4.449, 5.608, 12.68], [9.773, 4.237, 10.432], [9.694, 8.695, 10.847], [2.608, 6.528, 8.57], [9.332, 4.97, 11.813], [9.007, 10.452, 5.99], [8.85, 1.866, 14.579], [2.708, 5.149, 10.712], [7.666, 0.334, 10.032], [1.162, 0.69, 9.62], [3.49, 7.952, 6.45], [4.658, 7.384, 16.047], [8.312, 9.516, 10.723], [8.26, 3.777, 9.936], [5.956, 4.095, 14.005], [8.546, 9.016, 5.238], [4.672, 6.033, 17.082], [6.987, 0.029, 8.59], [0.841, 7.789, 7.094], [8.214, 6.169, 5.468], [1.482, 3.083, 5.863], [4.225, 7.357, 10.856], [5.775, 5.665, 13.595], [6.249, 7.796, 6.157], [5.566, 3.624, 7.112], [1.898, 5.227, 9.306], [5.34, 4.976, 19.694], [8.992, 1.174, 9.679], [2.477, 4.132, 6.632], [10.492, 2.224, 7.807], [7.978, 3.895, 20.949], [5.037, 9.84, 10.366], [2.622, 9.076, 9.689], [3.499, 8.19, 17.162], [5.664, 2.043, 7.425], [4.088, 3.887, 6.484], [4.992, 8.235, 8.484], [1.852, 10.149, 10.656], [6.736, 4.058, 6.064], [0.282, 5.278, 9.614], [9.41, 3.754, 5.881], [3.927, 0.114, 24.71], [9.373, 0.23, 22.627], [2.515, 5.37, 25.194], [7.472, 2.783, 16.524], [7.288, 9.357, 19.199], [9.136, 1.872, 26.674], [9.138, 8.868, 26.675], [10.542, 5.361, 22.579], [1.4, 0.121, 24.909], [6.651, 3.622, 24.91], [1.078, 8.872, 26.721], [6.686, 5.486, 21.261], [10.431, 0.12, 26.301], [1.016, 1.041, 14.136], [2.743, 7.11, 21.169], [2.516, 8.87, 25.195], [1.791, 2.245, 16.4], [9.136, 5.372, 26.676], [7.912, 0.175, 21.231], [9.26, 3.579, 22.612], [8.15, 1.931, 23.128], [9.387, 5.188, 16.017], [7.98, 5.386, 23.058], [8.774, 1.684, 19.151], [4.132, 7.169, 22.633], [9.19, 3.587, 19.349], [9.179, 7.115, 24.717], [3.886, 8.868, 26.668], [9.179, 0.116, 24.718], [1.077, 1.871, 26.722], [1.512, 8.932, 21.417], [2.785, 8.845, 23.045], [1.622, 5.307, 21.246], [6.652, 0.123, 24.909], [3.926, 3.618, 24.711], [1.398, 3.62, 24.906], [5.179, 7.12, 26.296], [10.72, 7.147, 20.741], [7.767, 8.872, 25.202], [2.514, 1.872, 25.194], [10.55, 8.747, 22.798], [6.325, 1.871, 26.723], [2.72, 5.377, 23.017], [8.037, 8.84, 23.028], [5.449, -0.179, 20.747], [5.179, 0.12, 26.295], [10.431, 3.62, 26.3], [1.479, 1.772, 21.231], [2.772, 0.102, 21.109], [1.401, 7.12, 24.908], [6.652, 7.122, 24.911], [4.047, 3.501, 22.655], [5.179, 3.62, 26.295], [6.326, 5.37, 26.723], [8.021, 7.072, 21.048], [6.757, 8.801, 21.406], [10.315, 3.271, 17.636], [7.766, 1.872, 25.201], [3.884, 1.869, 26.665], [3.886, 5.372, 26.666], [1.079, 5.369, 26.721], [10.431, 7.12, 26.3], [5.51, 7.216, 21.087], [9.384, 7.074, 22.59], [3.928, 7.116, 24.71], [1.682, 10.175, 16.845], [10.641, 3.576, 20.739], [9.176, 3.619, 24.718], [7.766, 5.371, 25.203], [6.326, 8.873, 26.722], [4.264, 0.217, 22.502], [10.588, 1.969, 22.704], [7.769, 4.752, 18.323], [3.517, 7.518, 14.791], [5.033, 0.299, 12.031], [5.712, 6.552, 14.917], [5.218, 1.983, 22.379], [10.357, 7.606, 18.844], [9.863, 0.672, 13.42], [9.229, 7.466, 11.779], [2.733, 1.81, 23.047], [7.404, 8.888, 15.255], [5.311, 8.935, 22.87], [1.462, 1.505, 19.058], [0.409, 1.416, 17.534], [5.736, 8.616, 16.262], [2.162, 7.004, 12.501], [2.694, 3.549, 21.137], [1.439, 8.675, 19.186], [2.519, 5.406, 19.088], [6.652, 9.346, 13.68], [0.694, 5.226, 16.881], [6.979, 0.646, 19.613], [4.054, 0.641, 16.907], [10.744, 0.067, 21.106], [7.588, 4.698, 16.505], [4.716, 2.217, 12.413], [1.28, 5.786, 14.844], [10.316, 5.59, 18.708], [2.87, 1.058, 15.367], [7.535, 0.134, 16.174], [3.135, 9.808, 18.042], [9.48, 9.603, 14.305], [6.184, 1.603, 14.483], [5.24, 5.194, 22.595], [1.708, 7.491, 14.299], [0.651, 7.179, 17.032], [4.175, 6.295, 18.982]]}, "run_times": ["melt and quench of 2 cells with the learned potential PET-MAD, 64 runs (180 atoms): 2,871 to 10,060 s each on 4 vCPUs (AMD EPYC, Intel Xeon).", "r²SCAN relaxation, 128 runs (180 atoms): 181 to 1,734 s each on 16 vCPUs (AMD EPYC, Intel Xeon).", "HSE06 single point, 4 runs (180 atoms): 1,315 to 2,470 s each on 16 vCPUs (Intel Xeon)."]}